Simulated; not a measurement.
{"material": "P6₃/mmc Ti(0001) on P4/nmm ZrS(001)", "family": "joints between two conductors", "design": {"substrate": "ZrS", "film": "Ti", "fit": 1}, "method": "One abrupt interface between two stoichiometric slabs in vacuum, at 0 K, with the film strained to the substrate. Indices are on the axes of each space group's standard setting. Each crystal was relaxed beforehand in r²SCAN+rVV10 in VASP. The learned potential PET-MAD ranked its faces and endings, and with D3 chose the arrangement, and but for magnetic metals and some other magnets set the film's thinning and inner displacements and each slab's far face, which DFT holds as they are. r²SCAN+rVV10 in our DFT code (PAW, 480 eV, dipole correction) relaxed up to 6 Å on each side of the interface, and the same atoms of each slab alone, for up to three pairs of endings. The values are those of the pair with the highest work of separation less the cost of its two cuts, which is the potential's less what the bare slabs gain in DFT.", "check_against_measurements": {"summary": "The works were compared with published values for 30 pairs. The 6 pairs of solid elements, whose values rest on estimated surface energies, were 0.27 J/m² off (root mean square), but the 24 of a metal on a carbide, nitride or boride, mostly measured as liquid drops and then raised by 28% (the median by which the solid metals' calculated surface energies exceed their liquids' measured surface tensions), were 1.3 J/m² too high on average, and their differences hardly beat predicting none (1.15 against 1.26 J/m²). The work functions of 41 faces, nearly all of elements, were 0.31 eV off, and 0.11 eV too low on average. Works between other compounds, and the distance, are unchecked. About a fifth of the library was added after this comparison: most of its magnets, ordered alloys and semimetals, every crystal of over 24 atoms, and those with Pr, Nd or a noble gas.", "properties": {"work of separation": {"bar": "missed, with an error in a change of 1.18 J/m², against a bar of 0.45 and 1.44 for predicting no change", "least_change_taken_as_resolved": "1.45 J/m²"}, "contact potential": {"bar": "missed, with an error in a change of 0.41 eV, against a bar of 0.30 and 0.82 for predicting no change", "least_change_taken_as_resolved": "0.45 eV"}}}, "warnings": ["Nothing tests how far the two crystals would react in time, or whether this interface could be grown. Other faces, endings or oxygen contents can give very different values."], "substrate": {"formula": "ZrS", "space_group": "P4/nmm", "lattice_lengths_A": [3.592, 3.592, 5.526], "face": "(001)", "cells_in_the_ending": 1, "outer_planes_before_relaxing": "S, Zr at 0.6 Å, Zr at 2.7 Å", "on_the_relaxed_bare_face": "each element's outermost atom lies at a depth of 0.0 Å for S and 0.7 Å for Zr", "bare_work_function_eV": 3.37}, "film": {"formula": "Ti", "space_group": "P6_3/mmc", "lattice_lengths_A": [2.93, 2.93, 4.638], "face": "(0001)", "cells_in_the_ending": 1, "outer_planes_before_relaxing": "Ti, Ti at 2.3 Å", "note": "The lattice lengths are the unstrained crystal's, and the bare levels the strained film's.", "bare_work_function_eV": 4.59}, "fit": "5 cells of Ti(0001) on 3 of ZrS(001), with [1-100] along [110], in 38.7 Å² and 61 atoms; the film is strained by +4.0% and +0.1% in the plane and −1.5% along its normal", "values": {"work_of_separation_J_per_m2": 2.95, "shortest_distance_across_A": 2.44, "contact_potential_eV": 1.21}, "standard_errors": {}, "definitions": {"work_of_separation_J_per_m2": "The energy to part the interface into two relaxed slabs, with the film still strained.", "shortest_distance_across_A": "The shortest distance between an atom of the substrate and one of the film.", "contact_potential_eV": "The film's work function less the substrate's, on the bare faces that join."}, "search": ["the learned potential PET-MAD, with D3's dispersion, relaxed 32 placings, and has a work of separation of 3.10 J/m² for this one", "ZrS ends, before relaxing and in one cell of its face, in S, Zr at 0.6 Å, Zr at 2.7 Å", "Ti ends, before relaxing and in one cell of its face, in Ti, Ti at 2.3 Å"], "other_endings": [], "bonding": "shortest distance across 2.44 Å (Ti–S, the film's atom first); contacts within 1.17 times their covalent radii and 0.7 Å of both atoms' shortest: Ti–S 23.3 per nm² at 2.44–2.99 Å, Ti–Zr 18.1 per nm² at 3.05–3.22 Å", "structure": {"cell_A": [[3.592, 3.592, 0.0], [-7.184, 3.592, 0.0], [0.0, 0.0, 40.32]], "symbols": "S Zr Zr S S Zr Zr S S Zr Zr S S Zr Zr S S Zr Zr S S Zr Zr S S Zr Zr S S Zr Zr S S Zr Zr S Ti Ti Ti Ti Ti Ti Ti Ti Ti Ti Ti Ti Ti Ti Ti Ti Ti Ti Ti Ti Ti Ti Ti Ti Ti", "substrate_atoms": 36, "positions_from_the_learned_potential_A": [[-1.8, 3.58, 7.38], [-3.6, 5.38, 8.1], [-1.8, 3.58, 10.05], [-3.59, 5.38, 10.76], [-1.8, 3.59, 13.07], [-3.59, 5.39, 13.7], [-1.8, 3.59, 15.76], [-3.59, 5.39, 16.39], [-1.8, 3.59, 18.64], [-3.57, 5.41, 19.33], [-1.82, 3.62, 21.3], [-3.54, 5.45, 22.1], [-5.39, 3.58, 7.38], [-0.01, 1.79, 8.1], [-5.39, 3.58, 10.05], [0.0, 1.79, 10.76], [-5.39, 3.59, 13.07], [-0.0, 1.8, 13.7], [-5.39, 3.59, 15.76], [-0.0, 1.8, 16.39], [-5.38, 3.61, 18.65], [-0.0, 1.79, 19.3], [-5.37, 3.62, 21.34], [-0.05, 1.81, 21.99], [1.79, 3.58, 7.38], [-0.01, 5.38, 8.1], [1.8, 3.58, 10.05], [0.0, 5.38, 10.76], [1.8, 3.59, 13.07], [0.0, 5.39, 13.7], [1.8, 3.59, 15.76], [0.0, 5.39, 16.39], [1.79, 3.59, 18.63], [-0.01, 5.38, 19.31], [1.82, 3.58, 21.29], [0.01, 5.34, 22.0], [-2.35, 2.33, 32.94], [-0.7, 1.82, 30.8], [-2.32, 2.35, 28.48], [-0.6, 1.79, 26.2], [-2.18, 2.21, 23.94], [-4.5, 4.49, 32.94], [-2.86, 3.97, 30.8], [-4.47, 4.51, 28.48], [-2.73, 3.93, 26.17], [-4.49, 4.5, 24.15], [-1.63, 5.21, 32.94], [0.02, 4.69, 30.8], [-1.6, 5.22, 28.48], [-0.02, 4.79, 26.2], [-1.66, 5.31, 23.88], [0.53, 3.05, 32.94], [2.17, 2.54, 30.8], [0.56, 3.07, 28.48], [2.12, 2.68, 26.16], [0.4, 3.23, 23.93], [-0.19, 0.18, 32.94], [-5.73, 3.26, 30.8], [-0.16, 0.2, 28.48], [-5.82, 3.17, 26.23], [-0.09, 0.16, 23.88]], "relaxed_positions_A": [[-1.8, 3.58, 7.38], [-3.6, 5.38, 8.1], [-1.8, 3.58, 10.05], [-3.59, 5.38, 10.76], [-1.8, 3.59, 13.07], [-3.59, 5.39, 13.7], [-1.8, 3.59, 15.76], [-3.59, 5.39, 16.39], [-1.8, 3.6, 18.62], [-3.57, 5.43, 19.23], [-1.8, 3.6, 21.28], [-3.56, 5.43, 22.05], [-5.39, 3.58, 7.38], [-0.01, 1.79, 8.1], [-5.39, 3.58, 10.05], [0.0, 1.79, 10.76], [-5.39, 3.59, 13.07], [0.0, 1.8, 13.7], [-5.39, 3.59, 15.76], [0.0, 1.8, 16.39], [-5.36, 3.61, 18.6], [0.0, 1.79, 19.22], [-5.39, 3.59, 21.29], [-0.03, 1.79, 21.97], [1.79, 3.58, 7.38], [-0.01, 5.38, 8.1], [1.8, 3.58, 10.05], [0.0, 5.38, 10.76], [1.8, 3.59, 13.07], [0.0, 5.39, 13.7], [1.8, 3.59, 15.76], [0.0, 5.39, 16.39], [1.79, 3.6, 18.6], [0.0, 5.39, 19.23], [1.79, 3.59, 21.26], [-0.0, 5.36, 21.97], [-2.36, 2.31, 32.91], [-0.72, 1.79, 30.77], [-2.33, 2.33, 28.44], [-0.66, 1.73, 26.19], [-2.21, 2.15, 23.94], [-4.52, 4.46, 32.91], [-2.87, 3.95, 30.77], [-4.49, 4.48, 28.44], [-2.76, 3.89, 26.15], [-4.49, 4.45, 24.08], [-1.64, 5.18, 32.91], [-0.0, 4.67, 30.77], [-1.61, 5.2, 28.44], [-0.05, 4.72, 26.19], [-1.66, 5.26, 23.87], [0.51, 3.03, 32.91], [2.15, 2.51, 30.77], [0.54, 3.04, 28.44], [2.12, 2.6, 26.14], [0.38, 3.15, 23.95], [-0.21, 0.15, 32.91], [-5.75, 3.23, 30.77], [-0.18, 0.17, 28.44], [-5.81, 3.15, 26.18], [-0.11, 0.12, 23.86]], "largest_force_eV_per_A": 0.04}, "run_times": ["structure search with the learned potential PET-MAD and D3 (61 atoms): 74 s on 16 vCPUs (AMD EPYC).", "r²SCAN+rVV10 relaxation of a slab in our DFT code, 3 runs (25 to 61 atoms): 20 to 106 s each on 16 vCPUs (AMD EPYC).", "r²SCAN+rVV10 single point of a slab in our DFT code, 3 runs (25 to 61 atoms): 14 to 99 s each on 16 vCPUs (AMD EPYC, Intel Xeon)."]}